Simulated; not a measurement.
{"formula": "NiPd9Pt2", "space_group": "P4/mmm", "property": "magnetic ground state among collinear orders", "method": {"name": "r²SCAN", "program": "dft", "known_error": "On metals of V to Ni other than oxides and halides in our tests, it told rightly whether a magnet has a net moment or is an antiferromagnet in 82 of 96, made strong magnets' net moments 14% too large on average, and gave moments to 13 of 22 that have no magnetic order. Its competing phases and elements may have used any of our builds. Put on one zero, their energies agreed within 0.13 meV per atom in nine of ten, but about one magnetic run in fifty ended in another state."}, "notes": ["The moments are spins alone, and a site's is that within a sphere whose radius is about 0.4 of its atom's shortest bond.", "A label such as Pd1 counts that element's sites, in the structure's order.", "The values with spin–orbit coupling rest on a further run, with no atom moved and the spins started along c. All the others leave it out.", "Moments that are too large can reverse the polarisation's sign, as they do in iron.", "In our tests r²SCAN made most magnetic metals' net moments too large, a few by over half. A weak moment can be several times too large, and even a large one may not be real."], "caution": "Some of these results are doubtful; see the notes after them.", "structure": {"cell": {"a": 3.882, "c": 11.701}, "sites": [["Ni", "1a", 0, 0, 0], ["Pd", "1c", 0.5, 0.5, 0], ["Pd", "2e", 0, 0.5, 0.5], ["Pd", "2h", 0.5, 0.5, 0.329], ["Pd", "4i", 0, 0.5, 0.1596], ["Pt", "2g", 0, 0, 0.3312]], "relaxed_in": "r²SCAN", "starting_structure": "a calculated one from the Alexandria database"}, "values": {"magnetic_order": "ferromagnetic", "kind_of_order_is_decided_in_this_method": true, "net_moment_μB_per_formula_unit": 4.9, "magnetisation_T": 0.32, "site_moments_μB": {"Ni": 1.15, "Pd1": 0.41, "Pd2": 0.38, "Pd3": 0.28, "Pd4": 0.38, "Pt": 0.39}, "spin_polarisation_at_fermi_level_percent": -58, "with_spin_orbit": {"sizes_of_spin_moments_μB": {"Ni": 1.15, "Pd": {"from": 0.25, "to": 0.41}, "Pt": 0.32}, "net_spin_moment_μB_per_formula_unit": 4.58}, "without_it_on_the_same_k_points": {"sizes_of_spin_moments_μB": {"Ni": 1.16, "Pd": {"from": 0.32, "to": 0.44}, "Pt": 0.44}, "net_spin_moment_μB_per_formula_unit": 5.4}, "list_of_orders": [{"order": "parallel spins", "energy_meV_per_magnetic_atom": 0}, {"order": "spins opposed in all of the Ni–Ni pairs at 3.88 Å (no moment on Pd and no moment on Pt)", "energy_meV_per_magnetic_atom": 60}, {"order": "spins opposed in none of the Ni–Ni pairs at 3.88 Å and all of the Pt–Pt pairs at 3.95 Å (0.4 μB on only 1/3 of the Pd and 0.2 μB on Pt)", "energy_meV_per_magnetic_atom": 107}]}, "ground_state": {"method": "r²SCAN", "program": "dft", "energy_above_hull_meV_per_atom": 34}, "notes_on_the_results": {"notes": ["By their coarse meshes of k-points, the list's energies can be several meV off.", "The polarisation is averaged over about 0.1 eV, and is negative since it favours the minority spin.", "This is the lowest state found from 20 collinear starts. The list's distances and energies, per Ni, are from rougher runs with fewer k-points, on the structure relaxed from parallel spins. With the two compared states relaxed and with the full k-points, the best other state lies 29 meV per Ni higher. Most of the moment lies outside the spheres of the atoms that count as magnetic, so these energies aren't couplings between those atoms' spins. The list leaves out further states, from +153 up."]}}